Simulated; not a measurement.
{"formula": "Ca2Au2Sn", "space_group": "C2/c", "property": "orbital make-up of the electronic states", "method": {"name": "r²SCAN, with Löwdin's projections of the states", "program": "our DFT code", "known_error": "In our tests on 61 crystals, our DFT code and VASP agreed within 0.05 eV on a centre and 1 point on a share nine times in ten, but another choice of orbitals often changes a share by 10 to 60% of itself, and typically moves a centre by 0.1 eV, or by 0.3 for an early metal's d and 0.7 for a metal's p."}, "notes": ["Our DFT code projects the states on free atoms' orbitals, made orthogonal by Löwdin's method, and our own script averages over energy, so counts and shares are approximate.", "A shell's centre is the mean energy of the middle 80% of its filled states, over all its element's atoms, and its marks are the means around their 10% and 90% points. Its count includes its share of the bonds, so a formally empty shell has one too.", "Energies are from the Fermi level, and states are counted down to −12 eV, or −17 for Sn 5s and Sn 5p. A shell may have gaps between its marks, so its centre is a mean and needn't be a level. Weight in a distant band can pull a mark far out, and the centre too.", "Densities of states are of both spins, and are converged to about 5%, except beside narrow peaks and in dips. Those at the Fermi level are averaged over about 0.1 eV, so beside a steep edge they take in its tail.", "The empty d shell of Ca is projected on for the shares, and not for the counts.", "The d shell of Ca is wide enough to take in part of the neighbours' states, so its weight at the Fermi level can be too high.", "These states are calculated without spin–orbit coupling, which would split Au 5d and Sn 5p."], "caution": "Some of these results are doubtful; see the notes after them.", "structure": {"cell": {"a": 10.413, "b": 5.787, "c": 8.358, "beta": 105.79}, "sites": [["Ca", "8f", 0.1528, 0.1458, 0.1509], ["Au", "8f", 0.1352, 0.3696, 0.4905], ["Sn", "4e", 0, 0.6896, 0.25]], "relaxed_in": "r²SCAN", "starting_structure": "a calculated one from the Alexandria database"}, "values": {"filled_shells": {"Au 5d": {"electrons_per_atom": 9.8, "centre_eV": -5.0, "lower_mark_eV": -5.9, "upper_mark_eV": -3.9}, "Sn 5s": {"electrons_per_atom": 1.7, "centre_eV": -7.54, "lower_mark_eV": -9.1, "upper_mark_eV": -3.0}, "Sn 5p": {"electrons_per_atom": 3.8, "centre_eV": -2.54, "lower_mark_eV": -5.8, "upper_mark_eV": -0.6}}, "states_at_the_fermi_level_per_eV_per_atom": 0.29, "mean_states_per_eV_per_atom_in_ranges_from_the_fermi_level": {"−1.5 to 0 eV": 0.39, "−0.3 to 0 eV": 0.22, "0 to 0.3 eV": 0.44, "0 to 1.5 eV": 0.58}, "shares_at_the_fermi_level_percent": {"Ca 3d": 37, "Sn 5p": 14, "Au 5d": 6, "Sn 5s": 3, "the rest": 40}, "states_at_the_fermi_level_per_eV_per_atom_of_its_element": {"Ca 3d": 0.27, "Au 5d": 0.046, "Sn 5s": 0.039, "Sn 5p": 0.2}}, "ground_state": {"method": "r²SCAN", "program": "our DFT code", "energy_above_hull_meV_per_atom": 30, "magnetic_order": "none"}, "notes_on_the_results": {"notes": ["Within 1.5 eV of the Fermi level the density of states, per eV and atom and averaged over about 0.1 eV, is highest (0.85) at +1.30 eV. Within 1.5 eV of the Fermi level it is lowest (0.21) at −0.15 eV.", "The rest of the states lies in shells that aren't named, such as most elements' outer s, or in no orbital, as between the atoms. At the Fermi level it is so large that the named shells are a poor description. Most metals' empty p shells aren't projected on, so their neighbours' counts and shares take in part of that weight."]}, "run_times": {"this_property": ["Our DFT code, r²SCAN single point with density of states, 2 runs (10 atoms, 245 k-points, 1,352-point k-mesh for the density of states): 67 to 75 s each on 16 vCPUs (Intel Xeon).", "Of these, the runs added for the analysis of the shells (methods run: r²SCAN) used 18 vCPU-minutes.", "Of these, the runs added for the analysis of the Fermi level (methods run: r²SCAN) used 20 vCPU-minutes.", "A calculation may also rest on runs that weren't added for it."]}}